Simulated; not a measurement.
{"formula": "InPS4", "space_group": "I-4", "property": "electronic permittivity and Born charges", "method": {"name": "HSE06 perturbation theory, with the ions held, on the structure from r²SCAN", "program": "dft", "known_error": "In our tests of HSE06 on 19 crystals without moments, the electronic permittivity was typically 2% from the measured one, and at worst 35% too low."}, "notes": ["The indices and the reflectance, at normal incidence, hold well below the gap and above the vibrations, and the polarisability is by Clausius and Mossotti's relation. A single permittivity is a mean over directions, and the single index and the reflectance follow from the mean electronic permittivity. The principal indices are listed lowest first, and the birefringence is their spread.", "Tensors have x along a and y in the plane of a and b, and a Born tensor is that of the atom at its site's listed position, with a row for each direction of the field.", "The structure's stability wasn't tested in HSE06.", "The remaining notes are on the crystal's structure and ground state.", "The gap in r²SCAN is typically 20 to 30% too narrow, by our tests."], "caution": "The crystal's structure or ground state is in some doubt; see the notes after the results.", "structure": {"cell": {"a": 5.757, "c": 9.043}, "sites": [["In", "2a", 0, 0, 0], ["P", "2c", 0, 0.5, 0.25], ["S", "8g", 0.1953, 0.2688, 0.3693]], "relaxed_in": "r²SCAN", "starting_structure": "a measured one from the Crystallography Open Database"}, "values": {"electronic_permittivity": 4.87, "refractive_index": 2.21, "principal_refractive_indices": [2.193, 2.193, 2.237], "birefringence": 0.044, "reflectance_below_the_gap": 0.142, "electronic_polarisability_Å3_per_formula_unit": 20.2, "electronic_permittivity_tensor": [[4.81, 0, 0], [0, 4.81, 0], [0, 0, 5.0]], "born_charges_e": [{"site": "In", "mean": 3.04, "tensor": [[2.96, 0.72, 0], [-0.72, 2.96, 0], [0, 0, 3.2]]}, {"site": "P", "mean": 2.85, "tensor": [[2.75, -1.25, 0], [1.25, 2.75, 0], [0, 0, 3.05]]}, {"site": "S", "mean": -1.47, "tensor": [[-1.75, 0.3, -0.7], [0.04, -1.1, 0.15], [-0.75, 0.19, -1.56]]}]}, "measured": ["Measured: refractive index 2.4159 (at 643.8 nm, along c).", "Measured: refractive index 2.3963 (at 546 nm, in the basal plane).", "Measured: refractive index 2.3784 (at 577 nm, in the basal plane)."], "ground_state": {"method": "r²SCAN", "program": "dft", "energy_above_hull_meV_per_atom": 0, "magnetic_order": "none"}, "notes_on_the_results": {"notes": ["The remaining notes are on the crystal's structure and ground state.", "Learned potentials relaxed some other structures of this formula and put them higher, and DFT didn't calculate them, so one may still be lower."]}, "run_times": {"this_property": ["HSE06 single point (6 atoms, 3×3×3 k-mesh): 7 s on 16 vCPUs (AMD EPYC).", "HSE06 DFPT permittivity and Born charges with their ground state (6 atoms, 3×3×3 k-mesh, 4×4×4 k-mesh for the field's response in a reduced basis, 2×2×2 k-mesh for the exact exchange in that response): 5.6 min on 16 vCPUs (Intel Xeon).", "Together these used 91 vCPU-minutes."]}}